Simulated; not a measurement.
{"formula": "Mg2ZrZn3", "space_group": "P4/mmm", "property": "orbital make-up of the electronic states", "method": {"name": "r²SCAN, with Löwdin's projections of the states", "program": "our DFT code", "known_error": "In our tests on 61 crystals, our DFT code and VASP agreed within 0.05 eV on a centre and 1 point on a share nine times in ten, but another choice of orbitals often changes a share by 10 to 60% of itself, and typically moves a centre by 0.1 eV, or by 0.3 for an early metal's d and 0.7 for a metal's p."}, "notes": ["Our DFT code projects the states on free atoms' orbitals, made orthogonal by Löwdin's method, and our own script averages over energy, so counts and shares are approximate.", "A shell's centre is the mean energy of the middle 80% of its filled states, over all its element's atoms, and its marks are the means around their 10% and 90% points. Its count includes its share of the bonds, so a formally empty shell has one too.", "In our tests against measurement (in arXiv:1505.05245 and arXiv:2007.11150), r²SCAN put the d states of Zn and Cd 1.6 to 3.2 eV too high.", "Energies are from the Fermi level, and states are counted down to −17 eV. A shell may have gaps between its marks, so its centre is a mean and needn't be a level. Weight in a distant band can pull a mark far out, and the centre too.", "Densities of states are of both spins, and are converged to about 5%, except beside narrow peaks and in dips. Those at the Fermi level are averaged over about 0.1 eV, so beside a steep edge they take in its tail."], "caution": "Some of these results are doubtful; see the notes after them.", "values": {"filled_shells": {"Zr 4d": {"electrons_per_atom": 3.7, "centre_eV": -1.66, "lower_mark_eV": -4.8, "upper_mark_eV": -0.3}, "Zn 3d": {"electrons_per_atom": 10.0, "centre_eV": -7.55, "lower_mark_eV": -7.8, "upper_mark_eV": -7.3}}, "states_at_the_fermi_level_per_eV_per_atom": 0.35, "mean_states_per_eV_per_atom_in_ranges_from_the_fermi_level": {"−1.5 to 0 eV": 0.48, "−0.3 to 0 eV": 0.4, "0 to 0.3 eV": 0.31, "0 to 1.5 eV": 0.35}, "shares_at_the_fermi_level_percent": {"Zr 4d": 49, "Zn 3d": 1, "the rest": 50}, "states_at_the_fermi_level_per_eV_per_atom_of_its_element": {"Zr 4d": 1.04, "Zn 3d": 0.008}}, "structure": {"cell": {"a": 3.197, "c": 10.273}, "sites": [["Mg", "2g", 0, 0, 0.3365], ["Zr", "1a", 0, 0, 0], ["Zn", "1d", 0.5, 0.5, 0.5], ["Zn", "2h", 0.5, 0.5, 0.176]], "relaxed_in": "r²SCAN", "starting_structure": "a calculated one from the Alexandria database"}, "ground_state": {"method": "r²SCAN", "program": "our DFT code", "energy_above_hull_meV_per_atom": 60, "magnetic_order": "none"}, "notes_on_the_results": {"notes": ["Within 1.5 eV of the Fermi level the density of states, per eV and atom and averaged over about 0.1 eV, is highest (0.54) at −0.65 eV. Within 1.5 eV of the Fermi level it is lowest (0.29) at +0.85 eV.", "The rest of the states lies in shells that aren't named, such as most elements' outer s, or in no orbital, as between the atoms. At the Fermi level it is so large that the named shells are a poor description. Most metals' empty p shells aren't projected on, so their neighbours' counts and shares take in part of that weight."]}, "run_times": {"this_property": ["Our DFT code, r²SCAN single point with density of states (6 atoms, 484 k-points, 3,087-point k-mesh for the density of states): 28 s on 4 vCPUs (AMD EPYC)."]}}